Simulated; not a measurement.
{"formula": "YbY2S4", "space_group": "I-42d", "property": "Bader charges", "method": {"name": "r²SCAN, with Bader's analysis of the density", "program": "our DFT code", "known_error": "In our tests on over 100 crystals, our DFT code's and VASP's mean charges of an element differed by 0.01 e in the median, and by about 0.3 e at most, in perchlorates, where our DFT code's match a calculation with all the electrons."}, "notes": ["A Bader charge is not an oxidation state: in a salt it's usually smaller, and in an alloy it also counts how the atoms share the space.", "Our own script averages the atoms' charges, and gives any maximum of the density on a bond between two like atoms of a non-metal or metalloid to those atoms.", "The values leave out spin–orbit coupling.", "The remaining notes are on the crystal's structure and ground state.", "r²SCAN binds trivalent Yb too weakly, by about 0.6 eV for each Yb atom beyond its usual error, and divalent YbCl₂ by 0.4, in our tests against measurement.", "r²SCAN puts ytterbium's filled 4f states too high, so the real gap may be much wider than r²SCAN's.", "The ground state's two gaps alone don't show whether spin–orbit coupling has inverted the bands.", "With spin–orbit coupling a gap in r²SCAN is usually too narrow, unless the bands are inverted, so it needn't be nearer the real one than the gap without."], "caution": "The crystal's structure or ground state is in some doubt; see the notes after the results.", "values": {"mean_charges_e": {"Yb": 1.57, "Y": 2.0, "S": -1.39}, "mean_basin_volumes_Å3": {"Yb": 15.1, "Y": 14.3, "S": 25.4}}, "structure": {"cell": {"a": 8.348, "c": 8.332}, "sites": [["Yb", "4a", 0, 0, 0], ["Y", "8d", 0.3727, 0.25, 0.125], ["S", "16e", 0.0703, 0.1802, 0.3083]], "relaxed_in": "r²SCAN", "starting_structure": "a calculated one from the Alexandria database"}, "ground_state": {"method": "r²SCAN", "program": "our DFT code", "energy_above_hull_meV_per_atom": 34, "magnetic_order": "none"}, "notes_on_the_results": {"notes": ["The remaining notes are on the crystal's structure and ground state.", "Another structure of this formula, one built by analogy in space group Pnma, lies 32 meV per atom below the crystal."]}, "run_times": {"this_property": ["Our DFT code, r²SCAN single point with Bader charges (14 atoms, 5×5×5 k-mesh): 22 s on 4 vCPUs (AMD EPYC)."]}}